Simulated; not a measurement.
{"material": "amorphous SiO₂/largely crystalline HfO₂ with an oxide layer of 75% Lu and 25% Ca", "family": "dipole layers between amorphous silica and largely crystalline hafnia", "design": {"dopant": "Ca", "codopant": "Lu", "share": 75}, "added_cations_1e14_per_cm2": {"Ca": 1.81, "Lu": 5.44}, "method": "Learned potentials made this structure. NEP89 quenched the two films, and PET-MAD relaxed them, and then, with every mass set to 25 u, melted the middle of the stack at 5000 K, held it at 3200 K for 4.5 ps, cooled it to 1400 K in 9 ps and then to 100 K, and relaxed it. r²SCAN at 500 eV (PAW, Γ point, dipole correction) then relaxed it for up to 12 steps, towards 0.12 eV/Å. Atoms tagged 0 stayed where the potentials put them, and those tagged 2 moved as one body. The undoped stacks' and crystalline oxides' values were calculated beforehand in the DFT code, with the same PAW files. A threshold shift is the vacuum step of a blank, which is the same stack with a layer of HfO₂, less this stack's.", "check_against_measurements": "This method missed its check: for six elements, differences between mean shifts were 0.32 V off, where 0.25 was allowed and predicting no change gives 0.44. That supports a large change's direction, and not its size. The other quantities are unchecked. No measured shift was compared for Ca. No measured shift was compared for Lu.", "limits": "There is no silicon channel, gate metal or fixed charge, and the layer was put at the interface by hand. The potentials have no explicit long-range electrostatics. PET-MAD's energies favour large dipoles more than r²SCAN's do, so it probably exaggerates differences between layers. The slab's free faces can set its gap. The melt's height is fixed by an assumed volume for each oxide, which the added thickness mostly repeats.", "note": "This is one small glass. Its step scatters from glass to glass by 0.6 to 1.2 V, depending on the layer, so only the mean of many is a prediction. A state's shares are as the DFT code divides it among the atoms, and another division would give other shares.", "zero_of_the_shifts": "The blank only adds HfO₂ to HfO₂, which should shift nothing, yet its vacuum step lies 0.26 ± 0.05 V from that of the stack with no layer, for an unknown cause. So the zero of these shifts is unsure by about that much, and those from the blank were mostly more negative than the measured ones.", "threshold_shift_of_all_cells_V": {"mean": -0.442, "standard_error": 0.078, "cells": 128, "mean_from_the_stack_with_no_layer": -0.178}, "r2SCAN": {"vacuum_step_hafnia_less_silica_eV": -0.885, "slab_gap_eV": 4.169, "highest_filled_state_shares": {"O": 0.94, "Si": 0.0, "Hf": 0.05, "Lu": 0.01, "Ca": 0.0}, "lowest_empty_state_shares": {"O": 0.4, "Si": 0.0, "Hf": 0.59, "Lu": 0.0, "Ca": 0.0}, "threshold_shift_V": -0.286, "largest_force_left_eV_per_angstrom": 0.095, "dopants": {"Ca": {"effective_coordination_number": 4.67, "oxygen_bond_angstrom": 2.324, "share_of_its_oxygens_on_Si": 0.5, "share_of_its_oxygens_on_Hf": 0.5}, "Lu": {"effective_coordination_number": 5.03, "oxygen_bond_angstrom": 2.224, "share_of_its_oxygens_on_Si": 0.52, "share_of_its_oxygens_on_Hf": 0.52}}, "Si_O_Si_bridges": 40, "oxygens_on_one_Si": 16, "O_O_bonds": 0}, "structure_from_the_learned_potentials": {"cell_angstrom": [10.5, 10.5, 29.0], "elements": "O O O O O Si Si O O O O O O O Si O O Si O O O Si Si Si Si O O Si O O O Si O Si O O O O O O O Si O O O Si O Si O O Si Si O O Si O Si O O Si Si O O O Si O Si O O Si O Si Hf Hf Hf Hf Hf O O O O Hf O O Hf O Hf Hf Hf O O O O Hf O Hf O O O O O O O O O O O O O O O Hf Hf O Hf O Hf O O O Hf O Hf O O O O Hf O Hf O Hf Hf Hf O O O O O O O O O Hf O O O Lu O O O Ca O Lu O Lu O Lu Ca Lu O O Lu", "tags": "1110111100111110000111101000101100000110110110000100000100101100011000012121212121222121221112221112222122112112122122121111221111112122122122111111111111111111111", "positions_angstrom": [[8.151, 1.305, 14.598], [2.594, 8.536, 10.687], [4.672, 5.005, 10.662], [6.349, 4.383, 5.747], [6.977, 9.157, 8.941], [6.634, 0.77, 14.629], [3.624, 3.784, 10.721], [2.29, 4.371, 9.926], [3.03, 7.819, 6.099], [0.044, 4.913, 8.478], [0.022, 0.503, 9.644], [2.698, 6.154, 12.344], [10.062, 1.745, 11.821], [9.29, 4.112, 15.452], [5.661, 9.711, 12.042], [4.617, 9.996, 6.268], [5.6, 1.878, 5.753], [1.66, 4.864, 8.534], [2.139, 3.711, 7.502], [7.536, 7.143, 15.626], [8.079, 0.57, 10.487], [10.221, 3.061, 12.851], [2.531, 9.392, 9.332], [7.954, 4.515, 6.011], [8.65, 7.459, 14.484], [3.749, 8.804, 8.448], [10.024, 2.492, 7.433], [2.183, 3.877, 5.881], [4.443, 2.479, 10.164], [4.959, 3.397, 7.827], [3.042, 0.465, 9.291], [2.246, 4.674, 12.975], [3.728, 3.622, 5.451], [8.817, 10.15, 6.148], [9.662, 0.844, 5.416], [1.021, 2.878, 5.285], [1.15, 9.013, 8.446], [7.663, 4.844, 17.633], [6.213, 6.678, 9.408], [2.187, 6.271, 7.939], [0.726, 4.249, 12.462], [8.268, 4.563, 14.214], [5.723, 0.973, 8.226], [9.292, 8.754, 10.026], [5.15, 0.016, 10.709], [6.803, 7.678, 8.298], [1.872, 5.429, 5.472], [10.202, 9.527, 8.93], [5.679, 7.827, 7.129], [2.563, 10.134, 16.414], [5.149, 3.364, 6.199], [10.038, 2.383, 5.805], [9.385, 9.998, 7.649], [8.171, 4.303, 7.627], [5.798, 0.552, 6.644], [6.069, 0.254, 13.171], [9.48, 3.697, 8.375], [8.848, 3.365, 5.265], [2.346, 4.65, 14.553], [4.233, 8.568, 6.934], [7.818, 9.463, 10.271], [9.039, 2.937, 9.738], [7.244, 10.468, 6.264], [8.555, 5.945, 5.495], [9.135, 7.288, 6.214], [6.786, 4.349, 14.737], [4.603, 0.986, 9.507], [8.223, 7.359, 7.573], [0.26, 7.228, 6.392], [1.817, 6.752, 6.427], [8.934, 8.699, 5.413], [9.437, 1.454, 10.362], [0.884, 1.412, 23.299], [4.31, 5.0, 19.345], [3.479, 3.162, 22.214], [9.885, 1.61, 19.568], [8.727, 6.662, 22.19], [3.664, 1.244, 18.189], [2.362, 4.911, 21.918], [8.711, 3.625, 12.927], [7.607, 4.913, 21.906], [0.458, 5.272, 19.645], [4.85, 3.166, 23.687], [7.292, 10.156, 23.724], [6.144, 1.41, 23.31], [0.851, 8.791, 18.033], [3.48, 6.664, 22.211], [7.426, 4.842, 19.581], [8.725, 10.162, 22.19], [2.036, 3.16, 23.735], [8.654, 3.239, 20.109], [2.32, 7.396, 15.429], [4.321, 4.584, 17.318], [6.144, 4.912, 23.307], [10.094, 3.162, 23.666], [0.888, 4.909, 23.301], [1.199, 0.899, 18.92], [4.283, 8.864, 17.924], [2.291, 4.865, 18.716], [4.889, 1.418, 21.728], [4.889, 8.412, 21.727], [7.293, 6.662, 23.721], [2.035, 6.662, 23.727], [8.958, 6.362, 19.987], [7.608, 8.411, 21.903], [10.136, 1.415, 21.709], [1.016, 7.047, 20.045], [3.653, 10.022, 20.145], [10.137, 8.416, 21.711], [0.052, 5.696, 17.695], [1.117, 9.318, 13.828], [6.146, 8.409, 23.305], [8.762, 6.468, 17.043], [7.292, 3.163, 23.723], [0.888, 8.413, 23.298], [6.23, 10.09, 19.54], [3.477, 10.165, 22.21], [4.848, 10.165, 23.682], [8.672, 6.059, 13.637], [2.034, 10.162, 23.731], [2.2, 2.7, 18.575], [0.705, 3.184, 19.797], [5.253, 1.412, 19.509], [0.247, 2.168, 14.09], [10.095, 6.663, 23.665], [4.848, 6.664, 23.687], [3.715, 6.799, 20.102], [10.082, 2.306, 16.03], [6.065, 6.382, 19.386], [2.516, 9.877, 18.449], [5.939, 3.534, 19.46], [10.022, 8.279, 19.529], [8.725, 3.163, 22.191], [5.147, 8.329, 19.624], [2.361, 1.414, 21.916], [10.136, 4.91, 21.713], [9.22, 10.176, 19.969], [2.363, 8.416, 21.917], [4.887, 4.917, 21.728], [6.144, 1.535, 17.719], [10.092, 10.168, 23.664], [7.608, 1.411, 21.912], [3.611, 3.086, 20.067], [0.979, 8.944, 15.85], [5.476, 1.814, 15.177], [8.617, 8.138, 18.082], [8.686, 8.819, 13.678], [2.12, 5.377, 16.465], [6.988, 8.898, 11.516], [10.257, 0.135, 15.795], [6.48, 10.029, 15.695], [7.8, 10.284, 17.585], [3.158, 3.523, 12.233], [9.804, 0.08, 13.713], [1.27, 3.064, 16.814], [4.306, 7.092, 10.707], [9.986, 7.427, 15.54], [2.654, 7.984, 13.379], [6.245, 4.311, 9.233], [4.668, 0.267, 16.491], [4.63, 8.505, 12.453], [9.127, 1.736, 17.732], [6.059, 3.544, 16.519]]}, "structure_after_r2SCAN": {"cell_angstrom": [10.5, 10.5, 29.0], "elements": "O O O O O Si Si O O O O O O O Si O O Si O O O Si Si Si Si O O Si O O O Si O Si O O O O O O O Si O O O Si O Si O O Si Si O O Si O Si O O Si Si O O O Si O Si O O Si O Si Hf Hf Hf Hf Hf O O O O Hf O O Hf O Hf Hf Hf O O O O Hf O Hf O O O O O O O O O O O O O O O Hf Hf O Hf O Hf O O O Hf O Hf O O O O Hf O Hf O Hf Hf Hf O O O O O O O O O Hf O O O Lu O O O Ca O Lu O Lu O Lu Ca Lu O O Lu", "tags": "1110111100111110000111101000101100000110110110000100000100101100011000012121212121222121221112221112222122112112122122121111221111112122122122111111111111111111111", "positions_angstrom": [[8.183, 1.606, 14.384], [2.605, 8.641, 10.694], [4.631, 5.079, 10.575], [6.349, 4.383, 5.747], [6.985, 9.157, 8.963], [6.673, 1.108, 14.542], [3.614, 3.846, 10.721], [2.256, 4.349, 9.927], [3.03, 7.819, 6.099], [0.044, 4.913, 8.478], [0.017, 0.507, 9.671], [2.798, 6.348, 12.243], [10.093, 1.974, 11.778], [9.33, 4.416, 15.373], [5.659, 9.836, 12.066], [4.617, 9.996, 6.268], [5.6, 1.878, 5.753], [1.66, 4.864, 8.534], [2.139, 3.711, 7.502], [7.592, 7.598, 15.48], [8.117, 0.564, 10.563], [10.256, 3.356, 12.752], [2.534, 9.437, 9.311], [7.954, 4.515, 6.011], [8.756, 7.842, 14.373], [3.749, 8.804, 8.448], [10.024, 2.492, 7.433], [2.183, 3.877, 5.881], [4.415, 2.522, 10.184], [4.959, 3.397, 7.827], [3.045, 0.507, 9.233], [2.281, 4.912, 12.903], [3.728, 3.622, 5.451], [8.817, 10.15, 6.148], [9.662, 0.844, 5.416], [1.021, 2.878, 5.285], [1.15, 9.013, 8.446], [7.633, 5.403, 17.56], [6.241, 6.684, 9.413], [2.187, 6.271, 7.939], [0.774, 4.525, 12.326], [8.361, 4.922, 14.131], [5.723, 0.973, 8.226], [9.291, 8.748, 10.025], [5.15, 0.092, 10.704], [6.803, 7.678, 8.298], [1.872, 5.429, 5.472], [10.202, 9.527, 8.93], [5.679, 7.827, 7.129], [2.595, 10.63, 16.363], [5.149, 3.364, 6.199], [10.038, 2.383, 5.805], [9.385, 9.998, 7.649], [8.171, 4.303, 7.627], [5.798, 0.552, 6.644], [6.046, 0.418, 13.166], [9.48, 3.697, 8.375], [8.848, 3.365, 5.265], [2.315, 5.043, 14.478], [4.233, 8.568, 6.934], [7.825, 9.461, 10.304], [8.989, 2.93, 9.705], [7.244, 10.468, 6.264], [8.555, 5.945, 5.495], [9.135, 7.288, 6.214], [6.857, 4.805, 14.617], [4.595, 1.039, 9.495], [8.223, 7.359, 7.573], [0.26, 7.228, 6.392], [1.817, 6.752, 6.427], [8.934, 8.699, 5.413], [9.442, 1.486, 10.375], [0.862, 2.015, 23.251], [4.319, 5.585, 19.295], [3.456, 3.766, 22.166], [9.904, 2.195, 19.526], [8.705, 7.265, 22.143], [3.672, 1.807, 18.132], [2.34, 5.514, 21.871], [8.77, 3.97, 12.836], [7.585, 5.516, 21.859], [0.45, 5.838, 19.605], [4.827, 3.77, 23.64], [7.269, 10.76, 23.676], [6.121, 2.014, 23.263], [0.881, 9.344, 18.009], [3.457, 7.267, 22.164], [7.43, 5.418, 19.518], [8.703, 10.765, 22.142], [2.014, 3.763, 23.688], [8.67, 3.836, 20.044], [2.344, 7.791, 15.436], [4.332, 5.077, 17.266], [6.122, 5.515, 23.26], [10.072, 3.765, 23.618], [0.866, 5.513, 23.253], [1.212, 1.471, 18.874], [4.333, 9.464, 17.898], [2.294, 5.437, 18.678], [4.867, 2.022, 21.681], [4.867, 9.016, 21.68], [7.27, 7.265, 23.674], [2.012, 7.266, 23.68], [8.929, 6.956, 19.934], [7.586, 9.015, 21.856], [10.114, 2.019, 21.662], [0.986, 7.612, 20.027], [3.64, 10.618, 20.101], [10.114, 9.019, 21.663], [0.014, 6.228, 17.659], [1.21, 9.691, 13.812], [6.123, 9.013, 23.258], [8.746, 7.044, 16.997], [7.27, 3.766, 23.676], [0.866, 9.016, 23.251], [6.225, 10.7, 19.54], [3.455, 10.768, 22.163], [4.826, 10.768, 23.635], [8.848, 6.406, 13.595], [2.011, 10.766, 23.684], [2.224, 3.261, 18.557], [0.723, 3.756, 19.769], [5.243, 2.011, 19.479], [0.314, 2.533, 14.019], [10.073, 7.266, 23.618], [4.826, 7.267, 23.64], [3.716, 7.398, 20.039], [10.217, 2.715, 15.986], [6.062, 6.963, 19.319], [2.535, 10.451, 18.406], [5.943, 4.121, 19.467], [10.018, 8.859, 19.488], [8.703, 3.766, 22.143], [5.165, 8.906, 19.597], [2.338, 2.018, 21.868], [10.114, 5.514, 21.665], [9.217, 10.767, 19.911], [2.341, 9.019, 21.87], [4.864, 5.52, 21.68], [6.148, 2.131, 17.677], [10.07, 10.771, 23.617], [7.585, 2.015, 21.865], [3.621, 3.666, 20.022], [1.049, 9.399, 15.84], [5.572, 2.236, 15.047], [8.623, 8.719, 18.021], [8.815, 9.146, 13.479], [2.138, 5.808, 16.413], [6.931, 8.936, 11.53], [10.318, 0.564, 15.746], [6.531, 10.489, 15.738], [7.796, 10.867, 17.636], [3.189, 3.691, 12.266], [9.885, 0.435, 13.645], [1.342, 3.582, 16.766], [4.32, 7.182, 10.756], [10.032, 7.896, 15.495], [2.622, 8.216, 13.348], [6.241, 4.36, 9.236], [4.699, 0.797, 16.448], [4.606, 8.666, 12.501], [9.182, 2.261, 17.668], [6.106, 4.053, 16.428]]}, "run_times": ["melt and quench of 2 cells with the learned potential PET-MAD, 64 runs (163 atoms): 2,431 to 6,362 s each on 4 vCPUs (AMD EPYC, Intel Xeon).", "r²SCAN relaxation, 128 runs (163 atoms): 152 to 1,458 s each on 16 vCPUs (AMD EPYC, Intel Xeon).", "HSE06 single point, 4 runs (163 atoms): 861 to 1,273 s each on 16 vCPUs (AMD EPYC, Intel Xeon)."]}